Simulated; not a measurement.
{"formula": "Co2In9", "space_group": "P2_1/c", "property": "plasma frequency and Fermi velocity", "method": {"name": "r²SCAN", "program": "The DFT code and BoltzTraP2 26.3.1", "known_error": "In our tests on 28 metals, its plasma frequencies missed the measured ones by 13% in the median and were mostly too high, most of all in the magnets Fe and FeSn, at 1.7 and 2.6 times the measured."}, "notes": ["BoltzTraP2 interpolated the bands from 946 irreducible k-points. The sums over the Fermi surface are at 300 K, without spin–orbit coupling. The plasma frequency is Drude's, unscreened. All electrons are taken to have one mean free path λ, which isn't calculated. Correlations that make electrons heavier are left out.", "The remaining notes are on the crystal's structure and ground state.", "r²SCAN puts the magnetic metals Cr, Fe and Co too low in energy beside many of their compounds, so one that has been made can seem unstable, most of all where that element is among its competing phases."], "structure": {"cell": {"a": 6.946, "b": 6.958, "c": 9.611, "beta": 93.11}, "sites": [["Co", "4e", 0.258, 0.124, 0.8358], ["In", "2a", 0, 0, 0], ["In", "4e", 0.0815, 0.6981, 0.225], ["In", "4e", 0.22, 0.128, 0.5531], ["In", "4e", 0.3899, 0.6896, 0.4953], ["In", "4e", 0.4095, 0.0296, 0.2716]], "relaxed_in": "r²SCAN", "starting_structure": "a guess, made by putting other elements into another crystal's structure, and relaxing or resizing it with learned potentials"}, "values": {"plasma_frequency_eV": 2.84, "rms_fermi_velocity_1e5_m_per_s": 4.19, "resistivity_times_mean_free_path_1e-16_ohm_m2": 28.0, "lowest_plasma_frequency_eV": 2.26, "highest_plasma_frequency_eV": 3.24, "resistivity_times_mean_free_path_along_best_axis_1e-16_ohm_m2": 22.6, "resistivity_times_mean_free_path_along_worst_axis_1e-16_ohm_m2": 40.6}, "ground_state": {"method": "r²SCAN", "program": "dft", "energy_above_hull_meV_per_atom": 48, "magnetic_order": "none"}, "notes_on_the_results": {"notes": ["The plasma frequency is 3.24 eV along a, 2.94 normal to the ab plane and 2.26 along b, with a root mean square of 2.84. On their own k-mesh, these sums have 0.37 states per eV and atom at the Fermi level.", "The resistivity times λ is 22.6 × 10⁻¹⁶ Ω m² at 15° from a, 26.1 at 15° from the normal to the ab plane and 40.6 along b, with a harmonic mean of 28.0."]}, "run_times": {"this_property": ["r²SCAN single point with band energies, 7 runs (22 atoms, 96 k-points): from 23 s (bands at 53 k-points) to 3.8 min (bands at 946 k-points) on 16 vCPUs (Intel Xeon), summing to 12 min.", "BoltzTraP2, band interpolation and Boltzmann transport, 4 runs (22 atoms, 10 bands): from 3 s (53 irreducible k-points) to 9 s (946 irreducible k-points) on 4 vCPUs (AMD EPYC), summing to 18 s.", "Together these used 3.1 vCPU-hours."]}}